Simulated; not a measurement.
{"formula": "Ge3TeSe2", "space_group": "P3m1", "property": "lattice thermal conductivity", "of": {"temperature_K": 600}, "method": {"name": "the phonons' Boltzmann equation with three-phonon, four-phonon and isotope scattering, and wave-like tunnelling between branches, on forces from r²SCAN+rVV10", "program": "The DFT code, phono3py 4.13 and FourPhonon 1.3, with our own scripts for the force constants", "known_error": "In our test of r²SCAN near 300 K on 7 crystals with such strongly damped phonons, it was typically a factor of 1.4 from the measured value, and mostly too low."}, "notes": ["Te and Se are ordered here on sites with like surroundings, over which a real sample may mix them at random. The conductivity is the ordered model's. Scattering by disorder is left out, so the disordered alloy's may be several times lower, above all where it mixes unlike masses.", "The conductivity is a mean over directions, for the perfect lattice as it is at 0 K, whether or not that survives to this temperature.", "The force constants were fitted to the forces in 186 randomly displaced supercells, with Born charges found by perturbation theory with r²SCAN.", "The strongest bonds set the cubic forces' share, which says little of a loosely held atom.", "The carriers' medians are weighted by the heat that each mode carries, and that of the free path needn't be the product of the other two. These medians follow whichever modes still carry the heat, so more scattering can raise them.", "Branches are counted from the lowest at each wavevector.", "The phonons' mesh has 2,023 wavevectors, and a listed mode's share of the heat is that of all its equivalent wavevectors together. The modes nearest Γ also stand for the longer waves that the mesh misses, so their shares, and those of the lowest frequencies, depend on the mesh. The four-phonon rates are sampled at random, so the lifetime and share of a mode that is scattered mostly that way can be far off.", "Tunnelling between branches is in the conductivity, and is left out of the shares of the heat and of the medians.", "The grains' walls are taken to scatter every phonon. The values by axis within one grain have the bulk crystal's tunnelling.", "An element's sites are numbered in the order in which the structure lists them.", "Wavevectors q are in the reciprocal axes of the conventional cell.", "The values leave out spin–orbit coupling.", "The remaining notes are on the crystal's structure and ground state.", "Without spin–orbit coupling, a narrow gap in r²SCAN+rVV10 of a compound of Sb, Te, Hg or Tl can be too wide as well as too narrow.", "With spin–orbit coupling a gap in r²SCAN+rVV10 is usually too narrow, so it needn't be nearer the real one than the gap without."], "caution": "Some of these results are doubtful; see the notes after them.", "structure": {"cell": {"a": 4.007, "c": 10.456}, "sites": [["Ge", "1a", 0, 0, 0], ["Ge", "1b", "1/3", "2/3", 0.323], ["Ge", "1c", "2/3", "1/3", 0.6801], ["Te", "1a", 0, 0, 0.4702], ["Se", "1b", "1/3", "2/3", 0.8038], ["Se", "1c", "2/3", "1/3", 0.1246]], "relaxed_in": "r²SCAN+rVV10", "starting_structure": "a calculated one from the Open Quantum Materials Database"}, "values": {"conductivity_W_per_m_K": 1.1, "conductivity_by_axis_W_per_m_K": {"a": 1.3, "b": 1.3, "c": 0.7}, "isotopically_pure_conductivity_W_per_m_K": 1.1, "conductivity_in_100_nm_grains_W_per_m_K": 1.0, "conductivity_by_axis_within_one_100_nm_grain_W_per_m_K": {"a": 1.2, "b": 1.2, "c": 0.64}, "frequency_below_which_heat_is_carried_in_100_nm_grains_cm-1": {"50%": 58, "90%": 126}, "percent_of_heat_by_the_lowest_three_branches_in_100_nm_grains": 55, "lattice_thermal_diffusivity_mm2_per_s": 0.66, "isochoric_heat_capacity_MJ_per_m3_K": 1.7, "heat_carriers": {"median_free_path_nm": 3.7, "median_speed_km_per_s": 1.7, "median_lifetime_ps": 2.1, "percent_of_heat_capacity_that_carries_half_the_heat": 3.5}, "frequency_below_which_heat_is_carried_cm-1": {"50%": 54, "90%": 120}, "percent_of_heat_by_frequency_cm-1": {"0 to 20": 12, "20 to 40": 22, "40 to 60": 22, "60 to 80": 21, "80 to 100": 10, "100 to 120": 3, "120 to 140": 3, "140 to 160": 3, "over 160": 4}, "percent_of_heat_by_branch": {"1": 20, "2": 19, "3": 18, "4": 6, "5": 7, "6": 5, "7 to 18": 24}, "modes_that_carry_the_most_heat": [{"branch": 3, "at": "q = (1/17, 0, 0)", "equivalent_wavevectors": 6, "frequency_cm-1": 24, "speed_km_per_s": 4.4, "lifetime_ps": 7.9, "percent_of_heat": 3.0}, {"branch": 2, "at": "q = (1/17, 0, 0)", "equivalent_wavevectors": 6, "frequency_cm-1": 14, "speed_km_per_s": 2.6, "lifetime_ps": 17, "percent_of_heat": 2.3}, {"branch": 1, "at": "q = (1/17, 0, 0)", "equivalent_wavevectors": 6, "frequency_cm-1": 13, "speed_km_per_s": 2.8, "lifetime_ps": 14, "percent_of_heat": 2.2}, {"branch": 3, "at": "q = (0, 1/17, 1/7)", "equivalent_wavevectors": 6, "frequency_cm-1": 26, "speed_km_per_s": 3.5, "lifetime_ps": 8.9, "percent_of_heat": 1.7}, {"branch": 1, "at": "q = (0, 1/17, 1/7)", "equivalent_wavevectors": 6, "frequency_cm-1": 15, "speed_km_per_s": 2.9, "lifetime_ps": 10, "percent_of_heat": 1.4}, {"branch": 2, "at": "q = (1/17, 1/17, 1/7)", "equivalent_wavevectors": 12, "frequency_cm-1": 26, "speed_km_per_s": 3.2, "lifetime_ps": 4.3, "percent_of_heat": 1.2}, {"branch": 3, "at": "q = (0, 0, 1/7)", "equivalent_wavevectors": 2, "frequency_cm-1": 14, "speed_km_per_s": 3.0, "lifetime_ps": 23, "percent_of_heat": 1.1}, {"branch": 3, "at": "q = (1/17, 0, 1/7)", "equivalent_wavevectors": 6, "frequency_cm-1": 33, "speed_km_per_s": 4.3, "lifetime_ps": 3.8, "percent_of_heat": 1.1}], "heat_capacity_weighted_anharmonic_linewidth_percent_of_frequency": 6.9, "cubic_forces_at_classical_thermal_displacements_percent_of_harmonic": 29, "four_phonon_percent_of_heat_carrying_phonons_scattering": 18, "tunnelling_percent_of_conductivity": 24}, "ground_state": {"method": "r²SCAN+rVV10", "program": "dft", "energy_above_hull_meV_per_atom": 55, "magnetic_order": "none"}, "notes_on_the_results": {"notes": ["The conductivity would be 20% higher without four-phonon scattering, and 3% lower in the relaxation-time approximation.", "Our own correction for the longest sound waves, which phono3py's mesh samples poorly, gives 5% of the conductivity.", "Tunnelling isn't calculated again for the mean values without four-phonon scattering, with one isotope of each element and in grains, but is held at 0.26 W/(m K).", "By the fitted force constants, the lowest optical mode at Γ is 55 cm⁻¹, moving the atoms mostly perpendicular to c, with 56% of its kinetic energy on Ge (39% on Ge1 and 17% on Ge2), 25% on Te and 19% on Se (19% on Se2); and the lowest mode of the waves that double the cell, at A, is 32 cm⁻¹, moving the atoms mostly perpendicular to c, with 47% of its kinetic energy on Ge (29% on Ge2 and 17% on Ge3), 39% on Te and 14% on Se (13% on Se1). Under 40 cm⁻¹ the fit can be off by tens of cm⁻¹, and can hide a weak instability.", "At 600 K its phonons are strongly damped. Heat then also shifts their frequencies, which is left out, and can change the value by a third or more.", "A separate calculation of its harmonic spectrum, by frozen waves, found no imaginary mode at its own wavevectors."]}, "run_times": {"this_property": ["Drawing of randomly displaced supercells: 2 s on 4 vCPUs (Intel Xeon).", "r²SCAN+rVV10 single point, 4 runs: from 19 s (18 atoms, 18 k-points) to 23 s (30 atoms, 8 k-points) on 4 vCPUs (AMD EPYC), summing to 84 s.", "r²SCAN+rVV10 single point, 186 runs: from 8 s (18 atoms, 32 k-points) to 36 s (30 atoms, 36 k-points) on 16 vCPUs (AMD EPYC), summing to 60 min.", "r²SCAN DFPT permittivity and Born charges with their ground state (6 atoms, 243 k-points, 1,125-point k-mesh for the density and further k-points of its own for the field's response): 4.5 min on 4 vCPUs (AMD EPYC).", "phono3py and FourPhonon, phonon Boltzmann transport with three-phonon scattering and randomly sampled four-phonon processes, after a fit of force constants to given forces (6 atoms, 2,023 three-phonon q-points): 2.9 min on 16 vCPUs (AMD EPYC).", "Together these used 17 vCPU-hours."]}}